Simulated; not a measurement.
{"formula": "Ti3Ni2Pd2As4", "space_group": "Pm", "property": "Bader charges", "method": {"name": "r²SCAN, with Bader's analysis of the density", "program": "our DFT code", "known_error": "In our tests on over 100 crystals, our DFT code's and VASP's mean charges of an element differed by 0.01 e in the median, and by about 0.3 e at most, in perchlorates, where our DFT code's match a calculation with all the electrons."}, "notes": ["Sites are numbered by element in the order of the structure's list, and are given only where an element's atoms differ by 0.05 e or more.", "A Bader charge is not an oxidation state: in a salt it's usually smaller, and in an alloy it also counts how the atoms share the space.", "Our own script averages the atoms' charges, and gives any maximum of the density on a bond between two like atoms of a non-metal or metalloid to those atoms.", "Electrons between the atoms, as in an electride, count as an atom's unless the density has a maximum there."], "values": {"mean_charges_e": {"Ti": 1.46, "Ni": -0.13, "Pd": -0.41, "As": -0.82}, "charges_of_unlike_sites_e": {"Ti1": 1.44, "Ti2": 1.43, "Ti3": 1.51, "As1": -0.79, "As2": -0.57, "As3": -0.89, "As4": -1.04}, "mean_basin_volumes_Å3": {"Ti": 10.3, "Ni": 12.6, "Pd": 18.2, "As": 19.9}}, "structure": {"cell": {"a": 6.272, "b": 3.721, "c": 7.379, "beta": 91.67}, "sites": [["Ti", "1a", 0, 0, 0], ["Ti", "1a", 0.4968, 0, 0.118], ["Ti", "1b", 0.5725, 0.5, 0.4925], ["Ni", "1b", 0.1824, 0.5, 0.2461], ["Ni", "1b", 0.6674, 0.5, 0.8666], ["Pd", "1a", 0.3982, 0, 0.7414], ["Pd", "1a", 0.8904, 0, 0.3821], ["As", "1a", 0.2907, 0, 0.4165], ["As", "1a", 0.8032, 0, 0.7027], ["As", "1b", 0.2736, 0.5, 0.9383], ["As", "1b", 0.785, 0.5, 0.1718]], "relaxed_in": "r²SCAN", "starting_structure": "a calculated one from the Open Quantum Materials Database"}, "ground_state": {"method": "r²SCAN", "program": "our DFT code", "energy_above_hull_meV_per_atom": 13, "magnetic_order": "none"}, "notes_on_the_results": {"notes": ["The remaining notes are on the crystal's structure and ground state.", "The crystal lies 13 meV per atom above another structure of this formula, one from OQMD in space group Pm too but with its atoms arranged differently."]}, "run_times": {"this_property": ["Our DFT code, r²SCAN single point with Bader charges (11 atoms, 512 k-points): 40 s on 16 vCPUs (Intel Xeon)."]}}